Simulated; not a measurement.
{"formula": "Ba2Pd6PtSi", "space_group": "C2/m", "property": "Bader charges", "method": {"name": "r²SCAN, with Bader's analysis of the density", "program": "our DFT code", "known_error": "In our tests on over 100 crystals, our DFT code's and VASP's mean charges of an element differed by 0.01 e in the median, and by about 0.3 e at most, in perchlorates, where our DFT code's match a calculation with all the electrons."}, "notes": ["Sites are numbered by element in the order of the structure's list, and are given only where an element's atoms differ by 0.05 e or more.", "A Bader charge is not an oxidation state: in a salt it's usually smaller, and in an alloy it also counts how the atoms share the space.", "Our own script averages the atoms' charges, and gives any maximum of the density on a bond between two like atoms of a non-metal or metalloid to those atoms.", "Electrons between the atoms, as in an electride, count as an atom's unless the density has a maximum there.", "The values leave out spin–orbit coupling."], "values": {"mean_charges_e": {"Ba": 1.33, "Pd": -0.47, "Pt": -0.76, "Si": 0.91}, "charges_of_unlike_sites_e": {"Pd1": -0.37, "Pd2": -0.52}, "mean_basin_volumes_Å3": {"Ba": 25.5, "Pd": 20.9, "Pt": 25.1, "Si": 12.4}}, "structure": {"cell": {"a": 11.801, "b": 5.554, "c": 8.4, "beta": 128.99}, "sites": [["Ba", "4i", 0.2715, 0, 0.8199], ["Pd", "4i", 0.2544, 0, 0.3898], ["Pd", "8j", 0.0178, 0.2488, 0.2896], ["Pt", "2a", 0, 0, 0], ["Si", "2d", 0, 0.5, 0.5]], "relaxed_in": "r²SCAN", "starting_structure": "a calculated one from the Alexandria database"}, "ground_state": {"method": "r²SCAN", "program": "our DFT code", "energy_above_hull_meV_per_atom": 73, "magnetic_order": "none"}, "run_times": {"this_property": ["Our DFT code, r²SCAN single point with Bader charges (10 atoms, 420 k-points): 35 s on 16 vCPUs (Intel Xeon)."]}}